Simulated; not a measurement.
{"property": "adsorption energy", "adsorbate": "PCl3", "adsorbate_name": "phosphorus trichloride", "adsorbate_formula": "Cl3P", "surface": "bare W(110)", "series": ["Adsorption of the compounds MCl3 on bare W(110), changing the central atom M", "Adsorption of PCl3 on the close-packed faces of bare metals, changing the metal", "Adsorption of PCl3 on the metals, nitrides and oxides that meet in selective deposition, changing the surface"], "definition": "The energy of the slab with one adsorbate, less those of the relaxed clean slab and the free adsorbate, so that a negative one means binding. It has no zero-point, thermal or spin–orbit term.", "method": "Plane-wave PAW DFT, with a dipole correction and Gaussian smearing of 0.2 eV, extrapolated to none. r²SCAN+rVV10 relaxed the slabs at a cutoff of 570 eV with a Γ-centred 3×3 mesh. rev-vdW-DF2 and vdW-DF2 each relaxed the lowest structure and its references again, with no search of its own (so a looser form may be lower in it) and with the slab scaled to its own lattice, at 510 eV (570 for vdW-DF2). The free adsorbate is in a box, at Γ with 0.01 eV of smearing. The DFT code's cutoffs are the middle of a smooth edge, and its single points have its search for lower electronic states. The slab's runs have no spin.", "slab": "The slab was cut from the bulk crystal, with 4 atomic layers. The lowest 2 are held at the bulk's places. Its cell has 64 W, and one adsorbate on one side, which is 0.88 per nm².", "search": "The learned potential PET-MAD with D3 and another learned potential proposed poses from 208 starts and 48 further moves. DFT took a few steps in 10 trials, and went on to relax 3. The search was for the whole molecule, and didn't look for its reactions, whose products may lie much lower. Starts were put in contact, so a barrier may lie between the gas and a structure here.", "known_errors": "Against 16 measured energies of NH₃ and small organic molecules on Cu, Ag, Au and Pt, r²SCAN+rVV10 failed our check. It missed them by 0.22 eV on average (31% of their mean), always binding too strongly, and changes between like cases by 0.22 eV (42%). The other methods' errors in the energies were 11% in rev-vdW-DF2, 34% in vdW-DF2 and 55% in RPBE (4 cases). None of those adsorbates had Cl or P. Against the RPA on its own structures, on Cu, Ru, Mo and TiN, r²SCAN+rVV10 bound molecules more strongly by 0.42 eV on average (44%, in 38 cases), and atoms and radicals by 0.45 eV (12%, in 17). rev-vdW-DF2 did so by 21% and 13%. In 70 random cases, two searches that were at least as thorough as this one differed by over 0.05 eV in five (by up to 1.2 eV, or about 50%), and in a sixth only one of them found a minimum with the molecule whole. So a lower structure is missed in a few per cent or more. In 25 cases, 1.3 to 2 times the area moved the energy by 0.02 eV on average (1%), and 0.19 at most. On ten metallic faces two more held layers moved CO's and O's energies by 0.06 eV on average (2%), and by 0.13 at most.", "adsorption_energy_eV": {"r²SCAN+rVV10": -2.6, "rev-vdW-DF2": null, "vdW-DF2": null}, "why_null": {"rev-vdW-DF2": "It didn't keep this form in that functional. It is split into ClP (bonded to the surface's W) and 2 × Cl (bonded to the surface's W). Within the adsorbate 2 P–Cl bonds opened.", "vdW-DF2": "It didn't keep this form in that functional. It is split into P (bonded to the surface's W) and 3 × Cl (bonded to the surface's W). Within the adsorbate 3 P–Cl bonds opened."}, "lower_product_from_another_start": {"about": "So in r²SCAN+rVV10 the whole adsorbate is at best metastable. The barrier to this wasn't calculated and may be high, and other products may lie lower.", "binding": "It is split into P (bonded to the surface's W) and 3 × Cl (bonded to the surface's W). Within the adsorbate 3 P–Cl bonds opened.", "energy_from_the_same_zero_eV": {"r²SCAN+rVV10": -9.0, "rev-vdW-DF2": -8.14, "vdW-DF2": -6.77}}, "log10_of_the_desorption_rate_per_s": {"about": "Only an estimate, which takes the binding energy for the barrier. Its prefactor of 1e16 per second is assumed, and could be off by two or three powers of ten. Each 0.1 eV of error in the energy is about another, and r²SCAN+rVV10 mostly binds too strongly, so the true rate is probably higher. A reaction may come first.", "150 °C": {"r²SCAN+rVV10": -15}, "300 °C": {"r²SCAN+rVV10": -7}}, "in_r²SCAN+rVV10": {"geometry": {"about": "A bond here is a distance within 0.4 Å of the sum of two covalent radii, or 0.3 Å with H.", "binding": "Its P is bonded to 2 W of the surface; 2 of its Cl are each bonded to 1 W of the surface.", "bonds_to_the_surface": {"adsorbate P (which had bonds to 3 Cl) to surface W": {"ang": [2.27, 3.09], "bond_index_ICOBI": [0.85, 0.12]}, "adsorbate Cl (which had bonds to 1 P) to surface W": {"ang": [2.57, 2.57], "bond_index_ICOBI": [0.33, 0.33]}}, "height_of_its_lowest_P_over_the_outermost_W_ang": 2.17, "its_most_changed_bonds_free_and_adsorbed_ang": {"P–Cl": [[2.055, 2.245], [2.056, 2.244], [2.055, 2.071]]}, "angles_free_and_adsorbed_deg": {"at its bonded P": [[100.6, 100.6, 100.7], [91.1, 96.7, 96.7]]}, "largest_move_in_the_slab_but_for_H_ang": {"W": 0.08}, "shortest_distance_to_its_periodic_images_ang": 8.16}, "parts_of_the_energy_eV": {"straining_the_slab": 0.16, "straining_the_adsorbate": 0.54, "joining_the_two_in_those_shapes": -3.3}, "rVV10's_term_within_the_whole_eV": -0.54, "bader_charges_e": {"net_on_the_adsorbate's_atoms": -0.72, "at_its_closest_bonds_before_and_after": {"adsorbate Cl (which had bonds to 1 P)": [-0.55, -0.5], "adsorbate P (which had bonds to 3 Cl)": [1.64, 0.78], "surface W": [-0.06, 0.05]}}, "dipole_of_the_free_adsorbate_debye": 0.48, "work_function_clean_and_covered_eV": [4.99, 4.81], "d_band_centre_of_the_clean_site_from_the_fermi_level_eV": {"W": 0.0}, "vibrations": {"about": "Harmonic and unscaled. The slab is fixed but for atoms bonded to the adsorbate (unless 6.5 or more times as heavy as their partner), so some modes are partly the slab's. The zero-point change is with all of it fixed. The adsorbed list has only modes with over 12% of their kinetic energy on the adsorbate. Modes against the surface are rough, and those under 100 cm⁻¹ aren't listed.", "free_per_cm": [505, 486, 486, 255, 183, 183], "adsorbed_per_cm": [495, 292, 248, 247, 182, 172, 160, 150, 141, 140, 134, 131, 120, 108, 103, 100], "change_of_zero_point_energy_on_adsorption_eV": 0.0}, "structure": {"about": "In Å, from the slab's nearest atom, with z along the outward normal.", "cell_ang": [[10.951, 0.0, 0.0], [-3.65, 10.325, 0.0], [0.0, 0.0, 28.0]], "adsorbate": ["P -0.58 0.41 2.15", "Cl -0.88 2.58 2.62", "Cl 0.18 -0.13 4.00", "Cl -2.73 -0.03 2.61"], "nearest_atoms_of_the_slab": ["W 0.00 0.00 0.00", "W -0.94 2.64 0.05", "W -2.81 0.00 0.05", "W -1.85 -2.59 -0.05", "W 1.83 2.61 -0.05", "W -1.85 5.21 -0.03", "W -5.53 0.01 -0.03", "W -3.69 2.61 -0.05", "W 0.90 -2.57 -0.01", "W 2.73 0.01 -0.01"]}}, "orbital_levels_from_the_vacuum_eV": {"about": "An empty level within 1.2 eV of the vacuum is left out.", "r²SCAN+rVV10": {"free_adsorbate": {"highest_filled": -7.31, "lowest_empty": -2.1}}}, "runs_below": "They are those on the slab with its adsorbate, and any that ran out of memory. The references' had like inputs, and are left out with their warnings. The first steps were stopped after six on purpose, which the DFT code can call a failure.", "run_times": ["relaxations with a learned potential, and not DFT (68 atoms): 21 s on one shared H100.", "search for poses with the learned potential PET-MAD-S 1.6.0 and D3 (68 atoms): 562 s on 16 vCPUs (Intel Xeon).", "r²SCAN+rVV10 first steps from several poses in the DFT code, 4 runs (68 atoms): 299 to 1,333 s each on 8 vCPUs (AMD EPYC).", "r²SCAN+rVV10 relaxation, 3 runs (68 atoms): 180 to 315 s each on 8 vCPUs (AMD EPYC).", "r²SCAN+rVV10 forces at displaced structures, for vibrations, in the DFT code (68 atoms): 4,584 s on 8 vCPUs (AMD EPYC).", "run in the DFT code that needed more memory, 2 runs: 329 to 602 s each on 8 vCPUs (AMD EPYC, Intel Xeon).", "r²SCAN+rVV10 single point (68 atoms): 625 s on 16 vCPUs (Intel Xeon).", "r²SCAN+rVV10 single point (68 atoms): 332 s on 8 vCPUs (AMD EPYC).", "rev-vdW-DF2 relaxation, 2 runs (68 atoms): 181 to 759 s each on 8 vCPUs (AMD EPYC, Intel Xeon).", "rev-vdW-DF2 single point, 2 runs (68 atoms): 86 to 292 s each on 8 vCPUs (AMD EPYC, Intel Xeon).", "vdW-DF2 relaxation, 2 runs (68 atoms): 416 to 1,562 s each on 8 vCPUs (AMD EPYC).", "vdW-DF2 single point, 2 runs (68 atoms): 56 to 72 s each on 16 vCPUs (AMD EPYC, Intel Xeon)."]}